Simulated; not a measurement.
{"formula": "VSi2", "space_group": "P6_422", "property": "relaxed structure and ground state", "method": {"name": "r²SCAN+D3", "program": "dft", "in_general": "The crystal is relaxed with density functional theory in a plane-wave PAW code, using r²SCAN+D3, with spin. That is r²SCAN, a meta-GGA functional, with the D3(BJ) correction for dispersion forces. DFT starts from a learned potential's guess (PET-MAD or PET-OMat) where that lies near the starting structure, and from the starting structure too where the guess goes far. A few collinear magnetic orders are tried wherever a moment survives, and the relaxation keeps the starting symmetry unless such an order lowers it. All this is at 0 K, for perfectly ordered crystals, without zero-point energy, spin–orbit coupling or a Hubbard U. D3 adds an attraction between pairs of atoms, whose strength goes by their elements and their numbers of neighbours. It is used with Becke–Johnson damping and without its three-body term. D4 has one, but its pair terms differ too, since they depend on charges and have other fitted numbers. In the binding between layers, chains or molecules, that difference outweighed the triples in about half of 38 crystals that we compared. For some elements the pairs' strength can change abruptly with the number of neighbours, which put steps of up to 75 meV per atom in the energies of their measured crystals as we scaled the cells. Such steps turned up with Cr, Mn, Fe, Co, Ni, Ge, Mo, Tc, Ru, Pd, In, Sn, W, Re, Tl and Pb, though seldom with some of them.", "caveats": ["In our tests, without D3, r²SCAN made most magnetic metals' net moments too large, a few by over half. A weak moment can be several times too large, and even a large one may not be real."]}, "notes": ["In our tests, without D3, r²SCAN made most magnetic metals' net moments too large, a few by over half. A weak moment can be several times too large, and even a large one may not be real."], "caution": "Some of these results are doubtful; see the notes after them.", "structure": {"cell": {"a": 4.5, "c": 6.293}, "sites": [["V", "3c", 0.5, 0, 0], ["Si", "6i", 0.1628, 0.3256, 0]], "relaxed_in": "r²SCAN+D3", "starting_structure": "a measured one from the Crystallography Open Database", "before_relaxation": {"space_group": "P6_422", "cell": {"a": 4.573, "c": 6.374}, "sites": [["V", "3c", 0.5, 0, 0], ["Si", "6i", 0.1626, 0.3252, 0]]}}, "values": {"volume_Å3_per_atom": 12.26, "density_g_per_cm3": 4.84, "formation_energy_eV_per_atom": -0.529, "band_gap_eV": 0.0, "magnetic_order": "ferromagnetic", "net_spin_moment_μB_per_formula_unit": 0.18, "largest_atomic_spin_moment_μB": 0.16}, "measured": ["Measured at an unlisted temperature: a = 4.573 Å and c = 6.374 Å (Materials Research Society Symposia Proceedings 646 N4.3.1, 2001; COD 1532198). The relaxed volume is 4.4% smaller. In the measured cell, the relaxed fractional coordinates put every atom within 0.01 Å of its measured place."], "notes_on_the_results": {"notes": ["Relaxed VSi₂: space group P6_422, 9 atoms in the primitive cell, 12.26 Å³ per atom, 4.84 g/cm³", "Neighbours: V has 10 Si (4 at 2.48, 4 at 2.58 and 2 at 2.63 Å) and 4 V at 3.08 Å. Si has 5 Si (2 at 2.45, 1 at 2.54 and 2 at 2.63 Å) and 5 V (2 at 2.48, 2 at 2.58 and 1 at 2.63 Å).", "Formation energy: −0.529 eV per atom, from bcc V (space group Im-3m) and Si (space group Fd-3m).", "Magnetism: undecided, since the lowest states are too close to rank with confidence. The results here are for one of them, which is ferromagnetic, with a net moment of 0.18 μB per formula unit (μ₀M = 0.056 T). The moments within atomic spheres, whose radii are about 0.4 of each atom's shortest bond and so grow with it, are V 0.16 μB. DFT often gives a metal weak moments that the real one lacks, so these may not be real.", "This is the lowest state found from seven collinear starts. On the structure relaxed from parallel spins, rougher runs with fewer k-points give the states these energies in meV per V: parallel, 0; no moments, +0.6. With each relaxed and with the full k-points, the best other state lies 0.9 meV per V higher.", "Band gap (r²SCAN+D3): none, so it is a metal. The density of states at the Fermi level, averaged over about 0.1 eV, is 0.53 per eV per atom. Its spin polarisation is 15%, in favour of the majority spin."]}, "run_times": {"this_calculation": ["r²SCAN+D3 single point, 9 runs: from 4 s (9 atoms, 384 k-points, light settings) to 61 s (9 atoms, 384 k-points, spin-polarised, light settings) on 4 vCPUs (AMD EPYC), summing to 5.1 min.", "r²SCAN+D3 single point, 3 runs (18 atoms, 192 k-points, spin-polarised, light settings): 35 to 50 s each on 16 vCPUs (Intel Xeon), summing to 2.2 min.", "r²SCAN+D3 relaxation (9 atoms, 384 k-points, 5 steps): 23 s on 4 vCPUs (AMD EPYC).", "r²SCAN+D3 relaxation (9 atoms, 968 k-points, 4 steps): 26 s on 16 vCPUs (Intel Xeon).", "r²SCAN+D3 single point with band energies (9 atoms, 968 k-points, bands at 182 k-points, spin-polarised): 34 s on 16 vCPUs (Intel Xeon).", "s-dftd3, D3 dispersion energies at several volumes (9 atoms): 1 s on 4 vCPUs (AMD EPYC).", "Together these used 73 vCPU-minutes."]}}